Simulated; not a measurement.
{"formula": "Mn3Cr(PO4)4", "space_group": "Pm", "property": "dielectric response", "method": {"name": "r²SCAN+U (U = 1.7 eV on Mn and 1 eV on Cr) finite displacements for the vibrations and the Born charges, by forces and Berry phases, and HSE06 perturbation theory for the electronic permittivity, at 0 K, in its magnetic order", "program": "dft", "known_error": "In our tests of this method on magnetic insulators in which HSE06 gave a value, most of them with a U, the electronic permittivity was typically 5% from the measured one (12 crystals, whose mean errors reached 10%), and the static one typically 7% (15, many measured at room temperature, whose mean errors reached 21%)."}, "notes": ["Perturbation theory here doesn't take r²SCAN with spin, so the electronic permittivity is HSE06's, on the same structure.", "The indices and the reflectance, at normal incidence, hold well below the gap and above the vibrations, and the polarisability is by Clausius and Mossotti's relation. A single permittivity is a mean over directions, and the single index and the reflectance follow from the mean electronic permittivity. The principal indices are listed lowest first, and the birefringence is their spread.", "Tensors have x along a and y in the plane of a and b, and a Born tensor is that of the atom at its site's listed position, with a row for each direction of the field. An element's sites are numbered in the structure's order.", "The listed frequencies are harmonic, at Γ and transverse, with each degenerate set given once, and a negative one is imaginary. Stability away from Γ wasn't calculated.", "The remaining notes are on the crystal's structure and ground state.", "In our tests on oxides, the gap in r²SCAN with a U missed measured ones by 0.5 eV on average, and was about as often too wide as too narrow.", "r²SCAN+U can choose the wrong magnetic order, or give one to a crystal that really has none."], "caution": "Some of these results are doubtful; see the notes after them.", "values": {"static_permittivity": null, "electronic_permittivity": 3.54, "ionic_permittivity": null, "refractive_index": 1.88, "principal_refractive_indices": [1.813, 1.888, 1.943], "birefringence": 0.13, "reflectance_below_the_gap": 0.094, "electronic_polarisability_Å3_per_formula_unit": 29.5, "static_permittivity_tensor": null, "electronic_permittivity_tensor": [[3.32, 0, 0.12], [0, 3.56, 0], [0.12, 0, 3.75]], "born_charges_e": [{"site": "Mn1", "mean": 3.57, "tensor": [[3.14, 0, -0.13], [0, 3.92, 0], [-0.65, 0, 3.65]]}, {"site": "Mn2", "mean": 3.63, "tensor": [[3.27, 0, 0.1], [0, 3.76, 0], [0.67, 0, 3.87]]}, {"site": "Mn3", "mean": 3.51, "tensor": [[3.14, 0, 0.34], [0, 3.86, 0], [0.55, 0, 3.52]]}, {"site": "Cr", "mean": 3.48, "tensor": [[3.26, 0, 0.02], [0, 3.61, 0], [-0.32, 0, 3.58]]}, {"site": "P1", "mean": 4.28, "tensor": [[3.7, 0, 0.8], [0, 4.28, 0], [-1.11, 0, 4.87]]}, {"site": "P2", "mean": 4.11, "tensor": [[3.68, 0, -0.79], [0, 3.95, 0], [1.1, 0, 4.69]]}, {"site": "P3", "mean": 4.14, "tensor": [[3.86, 0, -0.51], [0, 4.31, 0], [1.03, 0, 4.26]]}, {"site": "P4", "mean": 3.98, "tensor": [[3.59, 0, 0.86], [0, 3.42, 0], [-0.5, 0, 4.93]]}, {"site": "O1", "mean": -1.75, "tensor": [[-2.43, 0, -0.65], [0, -0.98, 0], [-1.49, 0, -1.86]]}, {"site": "O2", "mean": -1.76, "tensor": [[-2.41, 0, 0.66], [0, -0.99, 0], [1.47, 0, -1.88]]}, {"site": "O3", "mean": -2.11, "tensor": [[-1.2, 0, -0.62], [0, -1.1, 0], [-0.19, 0, -4.03]]}, {"site": "O4", "mean": -2.0, "tensor": [[-1.28, 0, 0.6], [0, -0.99, 0], [0.22, 0, -3.74]]}, {"site": "O5", "mean": -1.93, "tensor": [[-1.23, 0, 0.29], [0, -1.11, 0], [0.06, 0, -3.47]]}, {"site": "O6", "mean": -1.94, "tensor": [[-1.23, 0, -0.71], [0, -0.93, 0], [-0.28, 0, -3.67]]}, {"site": "O7", "mean": -1.77, "tensor": [[-2.53, 0, 0.71], [0, -0.96, 0], [1.17, 0, -1.81]]}, {"site": "O8", "mean": -1.74, "tensor": [[-2.51, 0, -0.75], [0, -1.0, 0], [-1.34, 0, -1.7]]}, {"site": "O9", "mean": -2.01, "tensor": [[-1.59, 0.01, 0.43], [0.01, -3.13, -0.77], [0.2, -0.3, -1.3]]}, {"site": "O10", "mean": -1.95, "tensor": [[-1.63, 0.15, -0.53], [0.33, -2.78, -0.42], [-0.43, -0.29, -1.45]]}, {"site": "O11", "mean": -2.01, "tensor": [[-1.57, -0.06, -0.5], [-0.05, -3.03, -0.75], [-0.21, -0.41, -1.42]]}, {"site": "O12", "mean": -1.88, "tensor": [[-1.63, -0.06, 0.49], [0, -2.59, -0.67], [0.25, -0.39, -1.43]]}], "infrared_active_frequencies_cm-1": [-35, 80, 103, 146, 150, 163, 166, 180, 188, 189, 197, 206, 230, 236, 239, 240, 242, 248, 254, 268, 279, 299, 304, 306, 317, 318, 326, 342, 355, 360, 380, 395, 397, 403, 407, 425, 431, 499, 504, 515, 527, 530, 537, 545, 552, 583, 590, 599, 604, 645, 660, 680, 689, 885, 917, 950, 954, 962, 978, 988, 996, 1001, 1022, 1041, 1059, 1080, 1096, 1126, 1200], "permittivity_that_each_adds": null, "other_optical_frequencies_cm-1": [], "highest_polar_longitudinal_frequency_cm-1": 1226}, "structure": {"cell": {"a": 4.769, "b": 5.852, "c": 9.665, "beta": 90.91}, "sites": [["Mn", "1a", 0, 0, 0], ["Mn", "1a", 0.338, 0, 0.4948], ["Mn", "1b", 0.4971, 0.5, 0.9334], ["Cr", "1b", 0.8627, 0.5, 0.441], ["P", "1a", 0.5194, 0, 0.8108], ["P", "1a", 0.8077, 0, 0.3094], ["P", "1b", 0.0307, 0.5, 0.1226], ["P", "1b", 0.3088, 0.5, 0.6231], ["O", "1a", 0.1268, 0, 0.3333], ["O", "1a", 0.2041, 0, 0.8362], ["O", "1a", 0.5638, 0, 0.6543], ["O", "1a", 0.7589, 0, 0.153], ["O", "1b", 0.0867, 0.5, 0.2772], ["O", "1b", 0.2509, 0.5, 0.7773], ["O", "1b", 0.6198, 0.5, 0.5995], ["O", "1b", 0.7131, 0.5, 0.0955], ["O", "2c", 0.1753, 0.2952, 0.0507], ["O", "2c", 0.1502, 0.2985, 0.5479], ["O", "2c", 0.6703, 0.2051, 0.8799], ["O", "2c", 0.6654, 0.2077, 0.3801]], "relaxed_in": "r²SCAN+U (U = 1.7 eV on Mn and 1 eV on Cr)", "starting_structure": "a calculated one from the Materials Project"}, "ground_state": {"method": "r²SCAN+U", "program": "dft", "energy_above_hull_meV_per_atom": 23, "magnetic_order": "ferrimagnetic"}, "notes_on_the_results": {"notes": ["The static permittivity is too unsure to count as a result. A vibration at Γ is imaginary, at 35i cm⁻¹, so in r²SCAN+U the crystal would distort, unless zero-point motion or heat holds it. The ions' response holds only at a minimum. Moving the atoms along the vibration at 35i cm⁻¹ would lower the space group to P1. From the electrons and the real vibrations alone, the static permittivity would be 9.77 along b, and from 7.30 to 7.75 in the plane of a and c, with a mean of 8.27.", "The lowest optical vibration's kinetic energy is 74% O and 18% P, and the highest one's 61% O and 39% P.", "By site, the lowest vibration's kinetic energy is 34% O9 and 33% O11.", "Where the gap without exact exchange is narrow or closed, as it is here, HSE06's electronic permittivity can be far off.", "For comparison, the crystal was relaxed again and calculated wholly in PBEsol, with a U of 2.8 eV on Cr and 3.9 eV on Mn. Its volume there is 1.0% larger. Its gap on the k-mesh is then 0.98 eV. That gives a mean electronic permittivity of 4.46 and no firm static one, with the lowest vibration at 52i cm⁻¹. That relaxation, and any run in PBEsol with phonons or Berry phases, count in this record's times, but not in its values.", "The remaining notes are on the crystal's structure and ground state.", "In rougher runs, whose k-points may differ, another magnetic order lies only 2.3 meV per Mn or Cr atom above the one that is given, and has a gap in r²SCAN+U that is about 0.4 eV narrower."]}, "run_times": {"this_property": ["r²SCAN+U finite-difference Γ-point phonons with their ground state, 2 runs (24 atoms, spin-polarised): 32 min (80 k-points) and 1.9 h (320 k-points) on 16 vCPUs (Intel Xeon).", "r²SCAN+U single point with Berry-phase polarisation, 89 runs (24 atoms, 224 k-points, spin-polarised): 41 s to 3.7 min each on 16 vCPUs (Intel Xeon), summing to 2.4 h.", "HSE06 single point (24 atoms, 36 k-points, spin-polarised): 13 min on 16 vCPUs (Intel Xeon).", "HSE06 DFPT permittivity and Born charges with their ground state (24 atoms, 36 k-points, further k-points of its own for the field's response, spin-polarised): 12 min on 32 vCPUs (Intel Xeon).", "PBEsol+U single point, 5 runs (24 atoms, spin-polarised): from 23 s (36 k-points) to 68 s (144 k-points) on 4 vCPUs (Intel Xeon), summing to 3.4 min.", "PBEsol+U single point (24 atoms, 192 k-points, spin-polarised): 28 s on 16 vCPUs (AMD EPYC).", "PBEsol+U search for the lowest filling of the orbitals, 2 runs (24 atoms, 12 k-points, spin-polarised, light settings): 24 to 32 s each on 4 vCPUs (Intel Xeon).", "PBEsol+U relaxation (24 atoms, 72 k-points, spin-polarised, 6 steps): 6 s on one H100 GPU.", "PBEsol+U single point with band energies, 2 runs (24 atoms, 144 k-points, spin-polarised): 1.9 min (bands at 31 k-points) and 2.1 min (bands at 160 k-points) on 4 vCPUs.", "PBEsol+U single point with band energies (24 atoms, 144 k-points, bands at 10 k-points, spin-polarised): 23 s on 16 vCPUs (AMD EPYC).", "PBEsol+U DFPT Γ-point phonons, permittivity and Born charges with their ground state (24 atoms, 80 k-points, further k-points of its own for the field's response, spin-polarised): 7.9 min on 16 vCPUs (Intel Xeon).", "Together these used 91 vCPU-hours and 6 s of an H100."]}}